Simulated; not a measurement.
{"formula": "ZrBi2", "space_group": "C2/m", "property": "Bader charges", "method": {"name": "r²SCAN+rVV10, with Bader's analysis of the density", "program": "our DFT code", "known_error": "In our tests on over 100 crystals, our DFT code's and VASP's mean charges of an element differed by 0.01 e in the median, and by about 0.3 e at most, in perchlorates, where our DFT code's match a calculation with all the electrons."}, "notes": ["Sites are numbered by element in the order of the structure's list, and are given only where an element's atoms differ by 0.05 e or more.", "A Bader charge is not an oxidation state: in a salt it's usually smaller, and in an alloy it also counts how the atoms share the space.", "Our own script averages the atoms' charges, and gives any maximum of the density on a bond between two like atoms of a non-metal or metalloid to those atoms.", "Electrons between the atoms, as in an electride, count as an atom's unless the density has a maximum there.", "The values leave out spin–orbit coupling."], "caution": "The crystal's structure or ground state is in some doubt; see the notes after the results.", "structure": {"cell": {"a": 10.804, "b": 4.028, "c": 8.214, "beta": 113.59}, "sites": [["Zr", "4i", 0.1592, 0, 0.1673], ["Bi", "4i", 0.1584, 0, 0.5481], ["Bi", "4i", 0.4373, 0, 0.149]], "relaxed_in": "r²SCAN+rVV10", "starting_structure": "a calculated one from the Alexandria database"}, "values": {"mean_charges_e": {"Zr": 1.32, "Bi": -0.66}, "charges_of_unlike_sites_e": {"Bi1": -0.41, "Bi2": -0.91}, "mean_basin_volumes_Å3": {"Zr": 17.2, "Bi": 32.4}}, "ground_state": {"method": "r²SCAN+rVV10", "program": "our DFT code", "energy_above_hull_meV_per_atom": 35, "magnetic_order": "none"}, "notes_on_the_results": {"notes": ["The remaining notes are on the crystal's structure and ground state.", "The crystal lies 35 meV per atom above another structure of this formula, one from the Materials Project in space group Pnnm."]}, "run_times": {"this_property": ["Our DFT code, r²SCAN+rVV10 single point with Bader charges (6 atoms, 576 k-points): 19 s on 16 vCPUs (Intel Xeon)."]}}